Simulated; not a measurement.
{"formula": "CeFeW3O12", "space_group": "P-1", "property": "relaxed structure and formation energy", "method": {"name": "r²SCAN+U (U = 1 eV on Ce, 2.5 eV on Fe and 3 eV on W)", "program": "dft", "known_error": "On oxides and halides of Ce and uranium in our tests, it missed measured formation enthalpies by 0.04 eV per atom on average. Its competing phases and elements may have used any of our builds. Put on one zero, their energies agreed within 0.13 meV per atom in nine of ten, but about one magnetic run in fifty ended in another state."}, "notes": ["DFT took every step of the relaxation. No distortion of lower symmetry was looked for, except any that an order of spins or orbitals brings, so the crystal may be unstable against one.", "The values with spin–orbit coupling rest on a further run, with no atom moved and the spins started along c. All the others leave it out.", "The hull is built from a list of measured and predicted phases of these elements, in the same method. Most of those were relaxed by a learned potential and then loosely by DFT, which in a few left the potential's cell as it was.", "The energies of the metals with a U, and of O₂, F₂ and Cl₂, each have a shift that is fitted to measured formation enthalpies.", "A label such as Ce1 counts that element's sites, in the structure's order.", "The formation energy is relative to Ce's fitted energy, Fe's fitted energy, W's fitted energy and O₂'s fitted energy.", "Our list of phases has no other structure of this formula, so none was compared.", "The electrons with a U may settle in several states, and this is the lowest that a search found in this cell. The moment on Ce is the spin alone, without the orbital moment, which opposes the spin and is usually larger.", "The formation energy isn't corrected for spin–orbit coupling.", "In our tests on oxides, the gap in r²SCAN with a U missed measured ones by 0.5 eV on average, and was about as often too wide as too narrow.", "r²SCAN+U can choose the wrong magnetic order, or give one to a crystal that really has none."], "caution": "Some of these results are doubtful; see the notes after them.", "values": {"formation_energy_eV_per_atom": -2.418, "energy_above_hull_meV_per_atom": 5, "band_gap_eV": 0.15, "gap_is_direct": true, "least_direct_gap_eV": 0.15, "density_g_per_cm3": 6.84, "volume_Å3_per_atom": 13.41, "magnetic_order": "ferrimagnetic", "kind_of_order_is_decided_in_this_method": false, "net_moment_μB_per_formula_unit": 1.0, "band_gap_with_spin_orbit_eV": 0.13, "dimensions_of_bonding": 3, "is_polar": false, "nearest_neighbours_Å": {"W–O": 1.71, "Fe–O": 1.93, "Ce–O": 2.34}, "neighbours": {"Ce1 and Ce2": "8 O at 2.34 to 2.69 Å [more O from 3.47 Å]", "Fe1 and Fe2": "6 O at 1.93 to 2.18 Å [FeO₆ octahedron, uneven bonds, angles 76 to 105°]", "W1, W3 and W6": "6 O at 1.71 to 2.30 Å [WO₆ octahedron, uneven bonds, angles 72 to 104°]", "W2 and W5": "4 O at 1.76 to 1.82 Å [WO₄ tetrahedron, angles 106 to 114°]", "W4": "6 O (5 at 1.72 to 2.03 and 1 at 2.29 Å) [WO₆ octahedron, uneven bonds, angles 72 to 104°]", "O1, O8, O18 and O24": "1 W at 1.85 to 1.88 Å and 2 Fe at 2.00 to 2.18 Å", "O2, O4, O5, O13, O15, O20, O21 and O22": "1 W at 1.72 to 1.77 Å and 1 Ce at 2.34 to 2.54 Å", "O3": "2 W at 1.83 and 2.05 Å (112° apart)", "O6, O10 and O17": "1 W at 1.76 to 1.82 Å and 2 Ce at 2.48 to 2.69 Å", "O7, O11 and O19": "2 W (1 at 1.92 to 1.95 and 1 at 2.28 to 2.30 Å) and 1 Fe at 1.93 to 1.96 Å", "O9 and O16": "2 W at 1.90 to 2.06 Å (110 to 111° apart) and 1 Ce at 2.57 to 2.65 Å", "O12": "1 Fe at 1.96 Å and 2 W at 2.00 and 2.15 Å", "O14": "1 W at 1.71 Å", "O23": "2 W at 1.83 and 2.03 Å (113° apart)"}, "shortest_distances_of_other_pairs_Å": {"Fe–Fe": 3.07, "W–W": 3.22, "Fe–W": 3.49, "Ce–W": 3.59, "Ce–Ce": 3.94}, "lowest_mixture_of_other_formulas": [{"formula": "Ce2W3O12", "space_group": "C2/c", "share_of_atoms": 0.5, "formation_energy_eV_per_atom": -2.792, "structure_is_from": "the Materials Project"}, {"formula": "WO3", "space_group": "Pbcn", "share_of_atoms": 0.353, "formation_energy_eV_per_atom": -2.2, "structure_is_from": "the Materials Project"}, {"formula": "Fe2O3", "space_group": "R-3c", "share_of_atoms": 0.147, "formation_energy_eV_per_atom": -1.703, "structure_is_from": "the Materials Project"}], "energy_above_that_mixture_meV_per_atom": 5}, "measured": ["Measured: volume 13.14 Å³/atom (diffraction)."], "structure": {"cell": {"a": 7.54, "b": 7.582, "c": 16.599, "alpha": 101.1, "beta": 95.77, "gamma": 98.72}, "sites": [["Ce", "2i", 0.0179, 0.2103, 0.3345], ["Ce", "2i", 0.3873, 0.636, 0.333], ["Fe", "2i", 0.2131, 0.0402, 0.0005], ["Fe", "2i", 0.2941, 0.4591, 0.999], ["W", "2i", 0.0033, 0.3582, 0.1415], ["W", "2i", 0.0693, 0.2884, 0.5916], ["W", "2i", 0.0747, 0.7903, 0.146], ["W", "2i", 0.4268, 0.7144, 0.85], ["W", "2i", 0.476, 0.7957, 0.5933], ["W", "2i", 0.4872, 0.1455, 0.8526], ["O", "2i", 0.0015, 0.1406, 0.0676], ["O", "2i", 0.0087, 0.9206, 0.3811], ["O", "2i", 0.0205, 0.3833, 0.8001], ["O", "2i", 0.0428, 0.2635, 0.4831], ["O", "2i", 0.062, 0.9891, 0.215], ["O", "2i", 0.0692, 0.5485, 0.3668], ["O", "2i", 0.117, 0.5108, 0.075], ["O", "2i", 0.1253, 0.2333, 0.9336], ["O", "2i", 0.1762, 0.7273, 0.7961], ["O", "2i", 0.1781, 0.3636, 0.2208], ["O", "2i", 0.2463, 0.8803, 0.0767], ["O", "2i", 0.2534, 0.6156, 0.9205], ["O", "2i", 0.2727, 0.753, 0.6366], ["O", "2i", 0.3104, 0.1452, 0.7796], ["O", "2i", 0.3038, 0.3576, 0.626], ["O", "2i", 0.3219, 0.7652, 0.2032], ["O", "2i", 0.3546, 0.3284, 0.371], ["O", "2i", 0.3774, 0.2633, 0.0674], ["O", "2i", 0.3809, 0.9902, 0.9218], ["O", "2i", 0.4224, 0.7238, 0.4848], ["O", "2i", 0.4351, 0.9683, 0.3783], ["O", "2i", 0.4587, 0.5223, 0.7824], ["O", "2i", 0.4778, 0.1085, 0.2023], ["O", "2i", 0.4964, 0.3619, 0.9319]], "relaxed_in": "r²SCAN+U (U = 1 eV on Ce, 2.5 eV on Fe and 3 eV on W)", "before_relaxation": {"source": "a calculated one from the Open Quantum Materials Database", "space_group": "P-1", "cell": {"a": 7.516, "b": 7.565, "c": 16.547, "alpha": 101.07, "beta": 95.87, "gamma": 98.84}, "sites": [["Ce", "2i", 0.0146, 0.2076, 0.3334], ["Ce", "2i", 0.3842, 0.6365, 0.3318], ["Fe", "2i", 0.2135, 0.0401, 0.0007], ["Fe", "2i", 0.2948, 0.4593, 0.9991], ["W", "2i", 0.0042, 0.358, 0.1414], ["W", "2i", 0.0682, 0.2878, 0.5917], ["W", "2i", 0.0755, 0.7898, 0.1454], ["W", "2i", 0.427, 0.7132, 0.8493], ["W", "2i", 0.4799, 0.7949, 0.5926], ["W", "2i", 0.484, 0.1444, 0.8518], ["O", "2i", 0.0024, 0.1382, 0.0672], ["O", "2i", 0.0141, 0.9225, 0.38], ["O", "2i", 0.0206, 0.3817, 0.7979], ["O", "2i", 0.0409, 0.2599, 0.482], ["O", "2i", 0.0681, 0.9934, 0.2146], ["O", "2i", 0.0702, 0.5462, 0.3671], ["O", "2i", 0.1174, 0.5135, 0.0745], ["O", "2i", 0.1278, 0.2331, 0.934], ["O", "2i", 0.1754, 0.7279, 0.7947], ["O", "2i", 0.1833, 0.3654, 0.2213], ["O", "2i", 0.2499, 0.8795, 0.0757], ["O", "2i", 0.2521, 0.6151, 0.9209], ["O", "2i", 0.2761, 0.7497, 0.6368], ["O", "2i", 0.3028, 0.1387, 0.777], ["O", "2i", 0.3051, 0.357, 0.6261], ["O", "2i", 0.3244, 0.7649, 0.2043], ["O", "2i", 0.3498, 0.3309, 0.372], ["O", "2i", 0.3751, 0.2647, 0.0674], ["O", "2i", 0.3803, 0.9873, 0.9218], ["O", "2i", 0.423, 0.7239, 0.483], ["O", "2i", 0.429, 0.9663, 0.3787], ["O", "2i", 0.4557, 0.5158, 0.7817], ["O", "2i", 0.4762, 0.1103, 0.2047], ["O", "2i", 0.4945, 0.3638, 0.9314]]}}, "notes_on_the_results": {"notes": ["Through its 8 O, Ce1 shares a face with 1 Ce, an edge with 1 W, and corners with 7 W. Through its 8 O, Ce2 shares a face with 1 Ce, and corners with 9 W. Through its 6 O, each Fe shares edges with 2 Fe, and corners with 8 W. Through its 4 to 6 O, each W shares edges with 0 to 1 Ce and 0 to 2 W, and corners with 1 to 5 Ce and 0 to 4 Fe.", "The relaxed crystal is itself among the listed phases, and the Materials Project or the COD lists a sample in its space group.", "The magnetic order is undecided, since the lowest states are too close to rank with confidence.", "Occupations of the f and d shells' natural orbitals, out of 1 for each spin, with U = 1 eV on Ce and 2.5 eV on Fe and 3 eV on W: Ce1, majority 0.97, 0.02 × 3, 0.01 × 3 and minority 0.02 × 3, 0.01 × 4; Ce2, majority 0.99, 0.02 × 3, 0.01 × 3 and minority 0.02 × 2, 0.01 × 5; Fe1, majority 1.00 × 3, 0.99 × 2 and minority 0.24, 0.23, 0.11, 0.09, 0.08; Fe2, majority 1.00 × 3, 0.99 × 2 and minority 0.24, 0.23, 0.10, 0.09, 0.08. Other sites are left out.", "The band gap is direct, at the zone-boundary point k = (0, 0.5, 0). Both edges of the gap belong to the majority spin. The conduction bands are as low at Γ, to within 0.01 eV. Here k is in the reciprocal axes of the conventional cell.", "Spin–orbit coupling changes the gap by at most a third, and on average narrows the direct gaps by under a third of the least one, so the bands are taken not to be inverted by it. Its band edges weren't searched for again with spin–orbit coupling, so its gap with that may be too wide."]}, "run_times": {"relaxation_and_ground_state": ["The learned potential PET-OMat, first guess at the structure, which DFT may not use (68 atoms): 21 s on 4 vCPUs (Intel Xeon).", "r²SCAN+U single point, 51 runs: from 68 s (68 atoms, 9 k-points, spin-polarised, light settings) to 2.0 h (68 atoms, 24 k-points, light settings) on 16 vCPUs, summing to 12 h.", "r²SCAN+U single point, 13 runs: from 6.8 min (136 atoms, 18 k-points, spin-polarised, light settings) to 79 min (136 atoms, 25 k-points, spin-polarised) on 32 vCPUs, summing to 4.2 h.", "r²SCAN+U search for the lowest filling of the orbitals, 3 runs (68 atoms, 4 k-points, spin-polarised, light settings): 1.9 to 23 min each on 16 vCPUs, summing to 44 min.", "r²SCAN+U relaxation, with its SCF unconverged, 2 runs (68 atoms): 9.2 min (24 k-points) and 29 min (50 k-points, spin-polarised) on 16 vCPUs.", "r²SCAN+U relaxation, out of memory (68 atoms, 50 k-points, spin-polarised): 18 s on 32 vCPUs (Intel Xeon).", "r²SCAN+U relaxation, unfinished (68 atoms, 50 k-points, spin-polarised): 6.4 h on 16 vCPUs (Intel Xeon).", "r²SCAN+U relaxation, 3 runs (68 atoms): from 13 min (50 k-points, 2 steps) to 56 min (24 k-points, spin-polarised, 6 steps) on 16 vCPUs (Intel Xeon), summing to 1.7 h.", "r²SCAN+U relaxation (68 atoms, 24 k-points, 14 steps): 2.9 h on 32 vCPUs (Intel Xeon).", "r²SCAN+U single point, with its SCF unconverged (68 atoms, 24 k-points, light settings): 80 min on 16 vCPUs (Intel Xeon).", "r²SCAN+U single point with band energies, 3 runs (68 atoms, spin-polarised): from 8.3 min (16 k-points, bands at 17 k-points) to 45 min (50 k-points, bands at 110 k-points) on 16 vCPUs (Intel Xeon), summing to 90 min.", "r²SCAN+U+SOC single point with band energies (68 atoms, 16 k-points, bands at 17 k-points): 42 min on 32 vCPUs (Intel Xeon).", "Together these used 644 vCPU-hours."]}}